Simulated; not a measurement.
{"formula": "Cs2KAuF6", "space_group": "Fm-3m", "property": "electric field gradients and quadrupole couplings", "method": {"name": "r²SCAN", "program": "dft", "known_error": "In our tests on 74 crystals, none a known magnet or with a U, 83 quadrupole couplings lay typically 10% from the measured ones, but small ones can be far off, and in four salts with nearly degenerate d orbitals Fe's Mössbauer splittings were mostly 1.6 to 3 times too large."}, "notes": ["The gradients are for atoms at rest. Vzz is the tensor's principal value of largest size. A coupling is the size of eQVzz/h, for the isotope's tabulated quadrupole moment Q (Stone, IAEA, INDC(NDS)-0833, 2021).", "Spin–orbit coupling is left out, which can move the gradients at and beside Au. In our tests it moved some heavy elements' by next to nothing, and Bi's in Bi₂Se₃ by over half.", "The gradients are those of the magnetic state, whose order, uneven filling of the orbitals or slight distortion can give a site a gradient or an asymmetry that the structure's symmetry forbids. Where it makes a site's atoms differ, the largest is given. An NQR line leaves out the hyperfine field of that order, which would split it.", "The remaining notes are on the crystal's structure and ground state.", "r²SCAN can choose the wrong magnetic order, or give one to a crystal that really has none."], "caution": "The crystal's structure or ground state is in some doubt; see the notes after the results.", "values": {"sites": {"Cs": {"Vzz_1e21_V_per_m2": 0.0}, "K": {"Vzz_1e21_V_per_m2": 0.016, "asymmetry": 0.0, "isotope": "39K", "quadrupole_coupling_size_MHz": 0.023, "highest_NQR_line_MHz": 0.012}, "Au": {"Vzz_1e21_V_per_m2": 0.0}, "F": {"Vzz_1e21_V_per_m2": 13.1, "asymmetry": 0.0, "Vzz_axis": "along ⟨100⟩ (towards a neighbouring Au)"}}}, "structure": {"cell": {"a": 9.276}, "sites": [["Cs", "8c", 0.25, 0.25, 0.25], ["K", "4a", 0, 0, 0], ["Au", "4b", 0.5, 0.5, 0.5], ["F", "24e", 0.2717, 0, 0]], "relaxed_in": "r²SCAN", "starting_structure": "a calculated one from the Materials Project"}, "ground_state": {"method": "r²SCAN", "program": "dft", "energy_above_hull_meV_per_atom": 25, "magnetic_order": "antiferromagnetic"}, "notes_on_the_results": {"notes": ["Among the atoms of F, Vzz lies along 3 different directions.", "By Löwdin's projections, F's p orbital along the axis of Vzz holds 1.76 electrons, and the two across it 1.93 each on average. These counts move charge from anions to cations, so they compare only between sites with like neighbours, and to about 0.03 electron. In our tests an imbalance of under 0.2 electron followed the gradient poorly.", "The remaining notes are on the crystal's structure and ground state.", "Without a U, the gap in r²SCAN of a compound with moments on an open d shell can be several times too narrow."]}, "run_times": {"this_property": ["r²SCAN single point with electric field gradients (20 atoms, 108 k-points, spin-polarised): 30 s on 16 vCPUs (Intel Xeon).", "r²SCAN single point (20 atoms, 108 k-points, spin-polarised): 33 s on 16 vCPUs (Intel Xeon).", "Together these used 17 vCPU-minutes."]}}